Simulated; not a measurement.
{"formula": "Sr2PdCu6Si", "space_group": "R-3m", "property": "optical response and colour of a metal", "method": {"name": "r²SCAN", "program": "dft", "known_error": "In our tests on 21 metals, its reflectance near 633 nm missed the measured one by 4 percentage points in the median, but by 19 to 28 in copper, TiN and AuAl₂, and in an earlier test by 38 in VN."}, "notes": ["The spectrum is that of independent particles, without local fields or spin–orbit coupling. The free electrons' damping isn't calculated, but taken as 0.1 eV. The transitions between bands are smeared by 0.1 eV, and their lifetimes, which would smooth peaks and dips, are left out.", "A reflectance is a flat surface's at normal incidence, and the colour is that of its mirror reflection in daylight. They and ε are means over polarisations. The film is free-standing and has that mean ε, and the sunlight is AM1.5G. The sphere is far smaller than the wavelength, and a value for a range is a mean over photon energy.", "r²SCAN puts the filled d bands of Cu too high, so any transitions from them begin too low, in a true metal by some tenths of an eV.", "The lowest plasmon is taken as the first energy at which ε₁ rises through zero with an ε₂ under 2, or under 5 if that zero is sharp. The strongest peak of energy loss can lie far higher. Over 8 eV ε₁ often grazes zero, so the plasmon can be many eV wide, and another zero could have counted. Its energy hasn't been tested against measurement."], "values": {"unscreened_plasma_energy_of_free_electrons_eV": 3.78, "least_unscreened_plasma_energy_over_polarisations_eV": 2.72, "polarisation_of_plasmon_and_onset": "across c", "lowest_plasmon_eV": 9.64, "interband_onset_eV": null, "reflectance_percent": {"450 nm": 54, "550 nm": 58, "633 nm": 63, "650 nm": 64}, "permittivity_at_633_nm": {"ε1": -8.0, "ε2": 15}, "interband_ε2": {"0.5 eV": 55, "0.75 eV": 28, "1 eV": 34, "1.25 eV": 26, "1.5 eV": 21, "2 eV": 14, "3 eV": 6.7, "5 eV": 4.5}, "plasmonic_quality_−ε1/ε2_at_633_nm": 0.53, "colour_CIELAB": {"L*": 81, "a*": 1, "b*": 4, "C*": 5}, "sunlight_absorbed_by_an_opaque_piece_percent": 39, "daylight_through_a_10_nm_film_percent": 32, "width_of_hyperbolic_range_eV": 0.0, "absorption_of_a_small_sphere_in_water_um2_per_um3": {"400 to 700 nm": 26, "700 to 1350 nm": 5.5}, "mean_interband_ε2_from_800_to_2500_nm": 31}, "structure": {"cell": {"a": 6.177, "c": 16.858}, "sites": [["Sr", "6c", 0, 0, 0.2925], ["Pd", "3a", 0, 0, 0], ["Cu", "18h", 0.1312, 0.8688, 0.1248], ["Si", "3b", 0, 0, 0.5]], "relaxed_in": "r²SCAN", "starting_structure": "a calculated one from the Alexandria database"}, "ground_state": {"method": "r²SCAN", "program": "dft", "energy_above_hull_meV_per_atom": 94, "magnetic_order": "none"}, "notes_on_the_results": {"notes": ["The free electrons' plasma energy is 3.78 eV (4.2 across c and 2.7 along c). The plasmon is given for light polarised across c, where the crystal conducts best. With the transitions between bands, the lowest plasmon lies at 9.64 eV, where that polarisation's ε₁ rises through zero and ε₂, with the free electrons' part, is 1.4.", "For light polarised across c, the ε₂ of the transitions between bands is already over 1 at 0.3 eV, the lowest energy that is looked at, so no onset is given. A clear window, in which it stays under 1 just above the plasmon, is looked for only where the plasmon lies under 5 eV.", "At 633 nm, depending on the polarisation, it reflects 65% across c and 58% along c, a contrast of 6 points by the unrounded values.", "The absorption of a small sphere of it in water has no strong, clear peak between 0.5 and 5 eV, but rises to 81 μm² per μm³ by 5 eV. The sphere's plasmon needs ε₁ near −3.5 and a small ε₂.", "From 4.33 eV to 6.04 eV, ε₁ is negative for one polarisation and positive for another, and that is the widest of several such stretches. But to count as hyperbolic it has to be larger in size than ε₂ in both, and no such range is 0.05 eV wide. Within that stretch it comes nearest at 5.08 eV, where ε is −1.4 + 4.7i across c and 1.0 + 4.1i along c."]}, "run_times": {"this_property": ["r²SCAN single point with independent-particle optics (10 atoms, 7×7×7 k-mesh, 150 bands, k·p interpolation between the k-points): 2.1 min on 4 vCPUs (AMD EPYC)."]}}